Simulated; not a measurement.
{"series": "A free film of polar orthorhombic (Pca2₁) Hf0.5Zr0.5O2 with (111) faces, 5 layers of cations thick, in a 1×2 cell, at its crystal's own lattice", "what_changes": "what cancels the polarisation's bound charge", "about": "These values are gathered from the members' own records, and the series may have further members that aren't given here. A pair of members is compared in the methods that have both. The methods disagree on it if two put it in opposite orders, each by more than any stated margin, and it's otherwise too close to tell if one is within that margin. Signs are counted likewise. A percentage is null where the mean size is within the margin. Agreement between methods doesn't show that they're right.", "quantities": [{"quantity": "the film's energy over the compound's usual crystal, against free HF and H2O at 0 K, in meV per cation", "methods_and_checks": ["Single points, in VASP unless another code is named, on r²SCAN+rVV10 structures that the learned potential PET-MAD searched, at 0 K with static nuclei. One-shot HSE06 is HSE06's energy and levels on r²SCAN+rVV10's orbitals, without self-consistency. It hasn't been checked against measurements. A search with twice the effort, from another seed, found a lower form, by over 0.02 J/m², in 3 of 34 films with an ending or moved ions that keep their phase. The largest gain was 0.09 J/m², or 8% of their mean surface energy. The records give the forms so found, but a film with no such start may have missed as much."], "members": [{"member": "1 × (F⁻ added on the polarisation's positive face and O replaced by F on its negative one)", "note": "Its faces have over 11 μC/cm² of uncancelled charge.", "r²SCAN+rVV10": 414.1, "r²SCAN": 362.1, "PBEsol": 351.2, "LDA": 400.4, "one-shot HSE06": 344.8}, {"member": "3 × (F⁻ added on the polarisation's positive face and O replaced by F on its negative one)", "note": "Its faces have over 11 μC/cm² of uncancelled charge.", "r²SCAN+rVV10": 281.0, "r²SCAN": 239.1, "PBEsol": 237.9, "LDA": 267.5, "one-shot HSE06": 243.9}], "agreement": {"margin": 3.0, "all methods": {"on_each_member's_sign": {"agree": 2, "disagree": 0}, "on_each_pair's_order": {"agree": 1, "disagree": 0}}, "r²SCAN against r²SCAN+rVV10": {"on_each_member's_sign": {"agree": 2, "disagree": 0}, "on_each_pair's_order": {"agree": 1, "disagree": 0}, "mean_difference": -47.0, "mean_absolute_difference_as_percent_of_the_mean_size": 13.5, "mean_absolute_difference_in_changes_between_members_as_percent_of_their_mean_size": 7.6}, "PBEsol against r²SCAN+rVV10": {"on_each_member's_sign": {"agree": 2, "disagree": 0}, "on_each_pair's_order": {"agree": 1, "disagree": 0}, "mean_difference": -53.0, "mean_absolute_difference_as_percent_of_the_mean_size": 15.2, "mean_absolute_difference_in_changes_between_members_as_percent_of_their_mean_size": 14.9}, "LDA against r²SCAN+rVV10": {"on_each_member's_sign": {"agree": 2, "disagree": 0}, "on_each_pair's_order": {"agree": 1, "disagree": 0}, "mean_difference": -13.6, "mean_absolute_difference_as_percent_of_the_mean_size": 3.9, "mean_absolute_difference_in_changes_between_members_as_percent_of_their_mean_size": 0.2}, "one-shot HSE06 against r²SCAN+rVV10": {"on_each_member's_sign": {"agree": 2, "disagree": 0}, "on_each_pair's_order": {"agree": 1, "disagree": 0}, "mean_difference": -53.2, "mean_absolute_difference_as_percent_of_the_mean_size": 15.3, "mean_absolute_difference_in_changes_between_members_as_percent_of_their_mean_size": 24.2}}}, {"quantity": "the film's gap, in eV", "methods_and_checks": [{"for": ["1 × (F⁻ added on the polarisation's positive face and O replaced by F on its negative one)", "1 × (O²⁻ added on the polarisation's positive face and O²⁻ taken off on its negative one)", "3 × (F⁻ added on the polarisation's positive face and O replaced by F on its negative one)"], "about": "Single points, in VASP unless another code is named, on r²SCAN+rVV10 structures that the learned potential PET-MAD searched, at 0 K with static nuclei. One-shot HSE06 is HSE06's energy and levels on r²SCAN+rVV10's orbitals, without self-consistency. The crystals' ionisation energies in HSE06, one-shot or self-consistent, against 9 from photoemission on oxides and GaN: 7% off on average (our mark is 10%), and 3 are too large in size; the changes between them are 71% off (mark 50%), and 24 of 27 go the right way. This missed our marks. A search with twice the effort, from another seed, found a lower form, by over 0.02 J/m², in 3 of 34 films with an ending or moved ions that keep their phase. The largest gain was 0.09 J/m², or 8% of their mean surface energy. The records give the forms so found, but a film with no such start may have missed as much. One-shot gaps are wider than self-consistent ones by 10% in TiO2, 32% in CeO2, and within 5% of them in our other compounds that had both."}, {"for": ["1 × (OH⁻ added on the polarisation's positive face and H⁺ added on its negative one)", "3 × (OH⁻ added on the polarisation's positive face and H⁺ added on its negative one)"], "about": "Single points, in VASP unless another code is named, on r²SCAN+rVV10 structures that the learned potential PET-MAD searched, at 0 K with static nuclei. One-shot HSE06 is HSE06's energy and levels on r²SCAN+rVV10's orbitals, without self-consistency. The crystals' ionisation energies in HSE06, one-shot or self-consistent, against 9 from photoemission on oxides and GaN: 7% off on average (our mark is 10%), and 3 are too large in size; the changes between them are 71% off (mark 50%), and 24 of 27 go the right way. This missed our marks. A search with twice the effort, from another seed, found a lower form, by over 0.02 J/m², in 3 of 34 films with an ending or moved ions that keep their phase. The largest gain was 0.09 J/m², or 8% of their mean surface energy. The records give the forms so found, but a film with no such start may have missed as much. With hydrogen on the faces, the levels depend on which of several nearly tied arrangements is lowest. In 33 of our first 94 watered films with several forms, those within 0.1 eV of each other differed by over 0.5 eV in the vacuum's step, and by up to 1.9 eV, or 30% of an ionisation energy. One-shot gaps are wider than self-consistent ones by 10% in TiO2, 32% in CeO2, and within 5% of them in our other compounds that had both."}], "members": [{"member": "1 × (F⁻ added on the polarisation's positive face and O replaced by F on its negative one)", "note": "Its faces have over 11 μC/cm² of uncancelled charge.", "r²SCAN+rVV10": 3.59, "one-shot HSE06": 4.81}, {"member": "1 × (OH⁻ added on the polarisation's positive face and H⁺ added on its negative one)", "note": "Its faces have over 11 μC/cm² of uncancelled charge.", "r²SCAN+rVV10": 3.53, "one-shot HSE06": 4.75}, {"member": "1 × (O²⁻ added on the polarisation's positive face and O²⁻ taken off on its negative one)", "r²SCAN+rVV10": 4.2, "one-shot HSE06": 5.41}, {"member": "3 × (F⁻ added on the polarisation's positive face and O replaced by F on its negative one)", "note": "Its faces have over 11 μC/cm² of uncancelled charge.", "r²SCAN+rVV10": 4.01, "one-shot HSE06": 5.21}, {"member": "3 × (OH⁻ added on the polarisation's positive face and H⁺ added on its negative one)", "note": "Its faces have over 11 μC/cm² of uncancelled charge.", "r²SCAN+rVV10": 3.91, "one-shot HSE06": 5.12}], "agreement": {"margin": 0.05, "one-shot HSE06 against r²SCAN+rVV10": {"on_each_member's_sign": {"agree": 5, "disagree": 0}, "on_each_pair's_order": {"agree": 10, "disagree": 0}, "mean_difference": 1.21, "mean_absolute_difference_as_percent_of_the_mean_size": 31.5, "mean_absolute_difference_in_changes_between_members_as_percent_of_their_mean_size": 2.8}}}, {"quantity": "the energy of the change from the bare film, against free HF and H2O at 0 K, in eV for each pair of charges", "methods_and_checks": ["Single points, in VASP unless another code is named, on r²SCAN+rVV10 structures that the learned potential PET-MAD searched, at 0 K with static nuclei. One-shot HSE06 is HSE06's energy and levels on r²SCAN+rVV10's orbitals, without self-consistency. It hasn't been checked against measurements. A search with twice the effort, from another seed, found a lower form, by over 0.02 J/m², in 3 of 34 films with an ending or moved ions that keep their phase. The largest gain was 0.09 J/m², or 8% of their mean surface energy. The records give the forms so found, but a film with no such start may have missed as much."], "members": [{"member": "1 × (F⁻ added on the polarisation's positive face and O replaced by F on its negative one)", "note": "Its faces have over 11 μC/cm² of uncancelled charge.", "r²SCAN+rVV10": -3.823, "r²SCAN": -3.72, "PBEsol": -3.46, "LDA": -3.737, "one-shot HSE06": -3.529}, {"member": "3 × (F⁻ added on the polarisation's positive face and O replaced by F on its negative one)", "note": "Its faces have over 11 μC/cm² of uncancelled charge.", "r²SCAN+rVV10": -3.048, "r²SCAN": -2.88, "PBEsol": -2.664, "LDA": -3.018, "one-shot HSE06": -2.522}], "agreement": {"margin": 0.03, "all methods": {"on_each_member's_sign": {"agree": 2, "disagree": 0}, "on_each_pair's_order": {"agree": 1, "disagree": 0}}, "r²SCAN against r²SCAN+rVV10": {"on_each_member's_sign": {"agree": 2, "disagree": 0}, "on_each_pair's_order": {"agree": 1, "disagree": 0}, "mean_difference": 0.135, "mean_absolute_difference_as_percent_of_the_mean_size": 3.9, "mean_absolute_difference_in_changes_between_members_as_percent_of_their_mean_size": 8.4}, "PBEsol against r²SCAN+rVV10": {"on_each_member's_sign": {"agree": 2, "disagree": 0}, "on_each_pair's_order": {"agree": 1, "disagree": 0}, "mean_difference": 0.373, "mean_absolute_difference_as_percent_of_the_mean_size": 10.9, "mean_absolute_difference_in_changes_between_members_as_percent_of_their_mean_size": 2.7}, "LDA against r²SCAN+rVV10": {"on_each_member's_sign": {"agree": 2, "disagree": 0}, "on_each_pair's_order": {"agree": 1, "disagree": 0}, "mean_difference": 0.058, "mean_absolute_difference_as_percent_of_the_mean_size": 1.7, "mean_absolute_difference_in_changes_between_members_as_percent_of_their_mean_size": 7.2}, "one-shot HSE06 against r²SCAN+rVV10": {"on_each_member's_sign": {"agree": 2, "disagree": 0}, "on_each_pair's_order": {"agree": 1, "disagree": 0}, "mean_difference": 0.41, "mean_absolute_difference_as_percent_of_the_mean_size": 11.9, "mean_absolute_difference_in_changes_between_members_as_percent_of_their_mean_size": 29.9}}}, {"quantity": "the vacuum's level beside the polarisation's negative face, over that beside its positive one, in eV", "methods_and_checks": [{"for": ["1 × (F⁻ added on the polarisation's positive face and O replaced by F on its negative one)", "1 × (O²⁻ added on the polarisation's positive face and O²⁻ taken off on its negative one)", "3 × (F⁻ added on the polarisation's positive face and O replaced by F on its negative one)"], "about": "Single points, in VASP unless another code is named, on r²SCAN+rVV10 structures that the learned potential PET-MAD searched, at 0 K with static nuclei. One-shot HSE06 is HSE06's energy and levels on r²SCAN+rVV10's orbitals, without self-consistency. It hasn't been checked against measurements. A search with twice the effort, from another seed, found a lower form, by over 0.02 J/m², in 3 of 34 films with an ending or moved ions that keep their phase. The largest gain was 0.09 J/m², or 8% of their mean surface energy. The records give the forms so found, but a film with no such start may have missed as much."}, {"for": ["1 × (OH⁻ added on the polarisation's positive face and H⁺ added on its negative one)", "3 × (OH⁻ added on the polarisation's positive face and H⁺ added on its negative one)"], "about": "Single points, in VASP unless another code is named, on r²SCAN+rVV10 structures that the learned potential PET-MAD searched, at 0 K with static nuclei. One-shot HSE06 is HSE06's energy and levels on r²SCAN+rVV10's orbitals, without self-consistency. It hasn't been checked against measurements. A search with twice the effort, from another seed, found a lower form, by over 0.02 J/m², in 3 of 34 films with an ending or moved ions that keep their phase. The largest gain was 0.09 J/m², or 8% of their mean surface energy. The records give the forms so found, but a film with no such start may have missed as much. With hydrogen on the faces, the levels depend on which of several nearly tied arrangements is lowest. In 33 of our first 94 watered films with several forms, those within 0.1 eV of each other differed by over 0.5 eV in the vacuum's step, and by up to 1.9 eV, or 30% of an ionisation energy."}], "members": [{"member": "1 × (F⁻ added on the polarisation's positive face and O replaced by F on its negative one)", "note": "Its faces have over 11 μC/cm² of uncancelled charge.", "r²SCAN+rVV10": 0.58, "r²SCAN": 0.57, "PBEsol": 0.53, "LDA": 0.54}, {"member": "1 × (OH⁻ added on the polarisation's positive face and H⁺ added on its negative one)", "note": "Its faces have over 11 μC/cm² of uncancelled charge.", "r²SCAN+rVV10": 0.73, "r²SCAN": 0.73, "PBEsol": 0.65, "LDA": 0.66}, {"member": "1 × (O²⁻ added on the polarisation's positive face and O²⁻ taken off on its negative one)", "r²SCAN+rVV10": -0.26, "r²SCAN": -0.26, "PBEsol": -0.22, "LDA": -0.22}, {"member": "3 × (F⁻ added on the polarisation's positive face and O replaced by F on its negative one)", "note": "Its faces have over 11 μC/cm² of uncancelled charge.", "r²SCAN+rVV10": -0.6, "r²SCAN": -0.6, "PBEsol": -0.53, "LDA": -0.52}, {"member": "3 × (OH⁻ added on the polarisation's positive face and H⁺ added on its negative one)", "note": "Its faces have over 11 μC/cm² of uncancelled charge.", "r²SCAN+rVV10": -0.79, "r²SCAN": -0.79, "PBEsol": -0.72, "LDA": -0.72}], "agreement": {"margin": 0.05, "all methods": {"on_each_member's_sign": {"agree": 5, "disagree": 0}, "on_each_pair's_order": {"agree": 10, "disagree": 0}}, "r²SCAN against r²SCAN+rVV10": {"on_each_member's_sign": {"agree": 5, "disagree": 0}, "on_each_pair's_order": {"agree": 10, "disagree": 0}, "mean_difference": -0.002, "mean_absolute_difference_as_percent_of_the_mean_size": 0.3, "mean_absolute_difference_in_changes_between_members_as_percent_of_their_mean_size": 0.5}, "PBEsol against r²SCAN+rVV10": {"on_each_member's_sign": {"agree": 5, "disagree": 0}, "on_each_pair's_order": {"agree": 10, "disagree": 0}, "mean_difference": 0.01, "mean_absolute_difference_as_percent_of_the_mean_size": 10.5, "mean_absolute_difference_in_changes_between_members_as_percent_of_their_mean_size": 10.0}, "LDA against r²SCAN+rVV10": {"on_each_member's_sign": {"agree": 5, "disagree": 0}, "on_each_pair's_order": {"agree": 10, "disagree": 0}, "mean_difference": 0.016, "mean_absolute_difference_as_percent_of_the_mean_size": 10.1, "mean_absolute_difference_in_changes_between_members_as_percent_of_their_mean_size": 9.7}}}, {"quantity": "the polar shift in the film's middle, as a percentage of the crystal's", "methods_and_checks": [{"for": ["1 × (F⁻ added on the polarisation's positive face and O replaced by F on its negative one)", "1 × (O²⁻ added on the polarisation's positive face and O²⁻ taken off on its negative one)", "3 × (F⁻ added on the polarisation's positive face and O replaced by F on its negative one)"], "about": "Single points, in VASP unless another code is named, on r²SCAN+rVV10 structures that the learned potential PET-MAD searched, at 0 K with static nuclei. One-shot HSE06 is HSE06's energy and levels on r²SCAN+rVV10's orbitals, without self-consistency. It hasn't been checked against measurements. A search with twice the effort, from another seed, found a lower form, by over 0.02 J/m², in 3 of 34 films with an ending or moved ions that keep their phase. The largest gain was 0.09 J/m², or 8% of their mean surface energy. The records give the forms so found, but a film with no such start may have missed as much."}, {"for": ["1 × (OH⁻ added on the polarisation's positive face and H⁺ added on its negative one)", "3 × (OH⁻ added on the polarisation's positive face and H⁺ added on its negative one)"], "about": "Single points, in VASP unless another code is named, on r²SCAN+rVV10 structures that the learned potential PET-MAD searched, at 0 K with static nuclei. One-shot HSE06 is HSE06's energy and levels on r²SCAN+rVV10's orbitals, without self-consistency. It hasn't been checked against measurements. A search with twice the effort, from another seed, found a lower form, by over 0.02 J/m², in 3 of 34 films with an ending or moved ions that keep their phase. The largest gain was 0.09 J/m², or 8% of their mean surface energy. The records give the forms so found, but a film with no such start may have missed as much. With hydrogen on the faces, the levels depend on which of several nearly tied arrangements is lowest. In 33 of our first 94 watered films with several forms, those within 0.1 eV of each other differed by over 0.5 eV in the vacuum's step, and by up to 1.9 eV, or 30% of an ionisation energy."}], "members": [{"member": "1 × (F⁻ added on the polarisation's positive face and O replaced by F on its negative one)", "note": "Its faces have over 11 μC/cm² of uncancelled charge.", "r²SCAN+rVV10": 90.0}, {"member": "1 × (OH⁻ added on the polarisation's positive face and H⁺ added on its negative one)", "note": "Its faces have over 11 μC/cm² of uncancelled charge.", "r²SCAN+rVV10": 91.0}, {"member": "1 × (O²⁻ added on the polarisation's positive face and O²⁻ taken off on its negative one)", "r²SCAN+rVV10": 108.0}, {"member": "3 × (F⁻ added on the polarisation's positive face and O replaced by F on its negative one)", "note": "Its faces have over 11 μC/cm² of uncancelled charge.", "r²SCAN+rVV10": 128.0}, {"member": "3 × (OH⁻ added on the polarisation's positive face and H⁺ added on its negative one)", "note": "Its faces have over 11 μC/cm² of uncancelled charge.", "r²SCAN+rVV10": 128.0}]}, {"quantity": "the film's energy over the compound's usual crystal, against free H2O at 0 K, in meV per cation", "methods_and_checks": ["Single points, in VASP unless another code is named, on r²SCAN+rVV10 structures that the learned potential PET-MAD searched, at 0 K with static nuclei. One-shot HSE06 is HSE06's energy and levels on r²SCAN+rVV10's orbitals, without self-consistency. It hasn't been checked against measurements. A search with twice the effort, from another seed, found a lower form, by over 0.02 J/m², in 3 of 34 films with an ending or moved ions that keep their phase. The largest gain was 0.09 J/m², or 8% of their mean surface energy. The records give the forms so found, but a film with no such start may have missed as much."], "members": [{"member": "1 × (OH⁻ added on the polarisation's positive face and H⁺ added on its negative one)", "note": "Its faces have over 11 μC/cm² of uncancelled charge.", "r²SCAN+rVV10": 439.2, "r²SCAN": 389.6, "PBEsol": 375.5, "LDA": 421.9, "one-shot HSE06": 374.2}, {"member": "3 × (OH⁻ added on the polarisation's positive face and H⁺ added on its negative one)", "note": "Its faces have over 11 μC/cm² of uncancelled charge.", "r²SCAN+rVV10": 352.9, "r²SCAN": 316.3, "PBEsol": 302.7, "LDA": 326.6, "one-shot HSE06": 318.8}], "agreement": {"margin": 3.0, "all methods": {"on_each_member's_sign": {"agree": 2, "disagree": 0}, "on_each_pair's_order": {"agree": 1, "disagree": 0}}, "r²SCAN against r²SCAN+rVV10": {"on_each_member's_sign": {"agree": 2, "disagree": 0}, "on_each_pair's_order": {"agree": 1, "disagree": 0}, "mean_difference": -43.1, "mean_absolute_difference_as_percent_of_the_mean_size": 10.9, "mean_absolute_difference_in_changes_between_members_as_percent_of_their_mean_size": 15.1}, "PBEsol against r²SCAN+rVV10": {"on_each_member's_sign": {"agree": 2, "disagree": 0}, "on_each_pair's_order": {"agree": 1, "disagree": 0}, "mean_difference": -56.9, "mean_absolute_difference_as_percent_of_the_mean_size": 14.4, "mean_absolute_difference_in_changes_between_members_as_percent_of_their_mean_size": 15.6}, "LDA against r²SCAN+rVV10": {"on_each_member's_sign": {"agree": 2, "disagree": 0}, "on_each_pair's_order": {"agree": 1, "disagree": 0}, "mean_difference": -21.8, "mean_absolute_difference_as_percent_of_the_mean_size": 5.5, "mean_absolute_difference_in_changes_between_members_as_percent_of_their_mean_size": 10.4}, "one-shot HSE06 against r²SCAN+rVV10": {"on_each_member's_sign": {"agree": 2, "disagree": 0}, "on_each_pair's_order": {"agree": 1, "disagree": 0}, "mean_difference": -49.5, "mean_absolute_difference_as_percent_of_the_mean_size": 12.5, "mean_absolute_difference_in_changes_between_members_as_percent_of_their_mean_size": 35.8}}}, {"quantity": "the energy of the change from the bare film, against free H2O at 0 K, in eV for each pair of charges", "methods_and_checks": ["Single points, in VASP unless another code is named, on r²SCAN+rVV10 structures that the learned potential PET-MAD searched, at 0 K with static nuclei. One-shot HSE06 is HSE06's energy and levels on r²SCAN+rVV10's orbitals, without self-consistency. It hasn't been checked against measurements. A search with twice the effort, from another seed, found a lower form, by over 0.02 J/m², in 3 of 34 films with an ending or moved ions that keep their phase. The largest gain was 0.09 J/m², or 8% of their mean surface energy. The records give the forms so found, but a film with no such start may have missed as much."], "members": [{"member": "1 × (OH⁻ added on the polarisation's positive face and H⁺ added on its negative one)", "note": "Its faces have over 11 μC/cm² of uncancelled charge.", "r²SCAN+rVV10": -2.815, "r²SCAN": -2.62, "PBEsol": -2.489, "LDA": -2.876, "one-shot HSE06": -2.354}, {"member": "3 × (OH⁻ added on the polarisation's positive face and H⁺ added on its negative one)", "note": "Its faces have over 11 μC/cm² of uncancelled charge.", "r²SCAN+rVV10": -2.09, "r²SCAN": -1.851, "PBEsol": -1.8, "LDA": -2.23, "one-shot HSE06": -1.524}], "agreement": {"margin": 0.03, "all methods": {"on_each_member's_sign": {"agree": 2, "disagree": 0}, "on_each_pair's_order": {"agree": 1, "disagree": 0}}, "r²SCAN against r²SCAN+rVV10": {"on_each_member's_sign": {"agree": 2, "disagree": 0}, "on_each_pair's_order": {"agree": 1, "disagree": 0}, "mean_difference": 0.217, "mean_absolute_difference_as_percent_of_the_mean_size": 8.8, "mean_absolute_difference_in_changes_between_members_as_percent_of_their_mean_size": 6.1}, "PBEsol against r²SCAN+rVV10": {"on_each_member's_sign": {"agree": 2, "disagree": 0}, "on_each_pair's_order": {"agree": 1, "disagree": 0}, "mean_difference": 0.308, "mean_absolute_difference_as_percent_of_the_mean_size": 12.6, "mean_absolute_difference_in_changes_between_members_as_percent_of_their_mean_size": 5.0}, "LDA against r²SCAN+rVV10": {"on_each_member's_sign": {"agree": 2, "disagree": 0}, "on_each_pair's_order": {"agree": 1, "disagree": 0}, "mean_difference": -0.101, "mean_absolute_difference_as_percent_of_the_mean_size": 4.1, "mean_absolute_difference_in_changes_between_members_as_percent_of_their_mean_size": 10.9}, "one-shot HSE06 against r²SCAN+rVV10": {"on_each_member's_sign": {"agree": 2, "disagree": 0}, "on_each_pair's_order": {"agree": 1, "disagree": 0}, "mean_difference": 0.513, "mean_absolute_difference_as_percent_of_the_mean_size": 20.9, "mean_absolute_difference_in_changes_between_members_as_percent_of_their_mean_size": 14.5}}}]}